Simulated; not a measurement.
{"formula": "LaCuO2", "space_group": "P6_3/mmc", "property": "Seebeck coefficient against doping and temperature", "of": {"carriers": "holes"}, "method": {"name": "Boltzmann equation at a constant relaxation time, on HSE06's bands with spin–orbit coupling", "program": "The DFT code and BoltzTraP2 26.3.1", "known_error": "In our only tests with gaps over 1 eV in r²SCAN, on three oxides and TiCoSb, whose gaps reach 2.2 eV, it fell short of all 14 measured coefficients, typically by a third. Our tests had bands that were fitted to HSE06's levels at fewer k-points. Our checks add no k-points between the lines that a note describes, so a value can occasionally be off by several times what they show, above all where many bands cross near an edge, as in a supercell."}, "notes": ["Each mass is that of one parabolic band with as many holes and the same conductivity or Seebeck coefficient.", "The values without an axis are for grains of all orientations side by side.", "While one sign of carrier conducts, the coefficient depends on how the relaxation time changes with energy, and not on its length. The second set of values has scattering in proportion to the density of states, which in doped crystals missed measurements by more, nearly always falling short, and sometimes had the wrong sign.", "Doping only moves the Fermi level in the static crystal's bands, which is crude at 10²¹ per cm³. Phonon drag and polarons are left out, and whether the crystal can be so doped or so heated isn't calculated.", "The remaining notes are on the crystal's structure and ground state.", "r²SCAN binds monovalent Cu in oxides too weakly against divalent Cu and the metal, by about 0.1 eV for each Cu atom in our test against measurement. So it makes Cu₂O unstable against CuO and Cu, though the real one is stable.", "r²SCAN puts Cu's and Ag's filled d levels too high, so such a compound's gap is typically 0.8 to 1.5 eV too narrow, and can close."], "caution": "Some of these results are doubtful; see the notes after them.", "values": {"net_doping_per_cm3": [1e+18, 1e+19, 1e+20, 1e+21], "seebeck_coefficient_microvolt_per_K": {"300 K": [763, 565, 367, 174], "600 K": [828, 629, 431, 233], "900 K": [863, 664, 466, 268]}, "seebeck_coefficient_with_scattering_by_density_of_states_microvolt_per_K": {"300 K": [737, 539, 342, 156], "600 K": [809, 611, 413, 217], "900 K": [840, 642, 443, 245]}, "seebeck_coefficient_by_axis_microvolt_per_K": {"a": {"300 K": [764, 565, 367, 174], "600 K": [824, 625, 427, 228], "900 K": [852, 654, 455, 256]}, "c": {"300 K": [null, null, null, null], "600 K": [891, 693, 496, 307], "900 K": [970, 772, 574, 378]}}, "conductivity_over_relaxation_time_1e18_per_ohm_m_s": {"300 K": [0.0098, 0.098, 0.98, 9.8], "600 K": [0.0094, 0.094, 0.94, 9.3], "900 K": [0.0087, 0.087, 0.87, 8.5]}, "conductivity_over_relaxation_time_by_axis_1e18_per_ohm_m_s": {"a": {"300 K": [0.014, 0.14, 1.4, 14], "600 K": [0.013, 0.13, 1.3, 13], "900 K": [0.012, 0.12, 1.2, 12]}, "c": {"300 K": [null, null, null, null], "600 K": [0.0017, 0.017, 0.17, 1.7], "900 K": [0.0023, 0.023, 0.24, 2.5]}}, "fermi_level_below_the_valence_band_top_eV": {"300 K": [-0.17, -0.11, -0.05, 0.03], "600 K": [-0.38, -0.26, -0.14, -0.01], "900 K": [-0.61, -0.44, -0.26, -0.07]}, "conductivity_mass_in_electron_masses": {"300 K": [2.9, 2.9, 2.9, 2.9], "600 K": [3.0, 3.0, 3.0, 3.0], "900 K": [3.2, 3.2, 3.3, 3.3]}, "seebeck_mass_in_electron_masses": {"300 K": [8.1, 8.1, 8.0, 7.7], "600 K": [6.6, 6.6, 6.6, 6.4], "900 K": [5.8, 5.8, 5.8, 5.6]}, "highest_power_factor_over_relaxation_time_1e10_W_per_m_K2_s": {"300 K": 30, "600 K": 50, "900 K": 61}, "doping_at_that_power_factor_per_cm3": {"300 K": 1e+21, "600 K": 1e+21, "900 K": 1e+21}, "seebeck_coefficient_at_that_power_factor_microvolt_per_K": {"300 K": 174, "600 K": 233, "900 K": 268}, "gap_of_these_bands_eV": 3.79}, "structure": {"cell": {"a": 3.851, "c": 11.267}, "sites": [["La", "2a", 0, 0, 0], ["Cu", "2c", "1/3", "2/3", 0.25], ["O", "4f", "1/3", "2/3", 0.0907]], "relaxed_in": "r²SCAN", "starting_structure": "a calculated one from the Open Quantum Materials Database"}, "ground_state": {"method": "r²SCAN", "program": "dft", "energy_above_hull_meV_per_atom": 19, "magnetic_order": "none"}, "notes_on_the_results": {"notes": ["HSE06's levels were calculated at every k-point. A rough fit to them, from r²SCAN's bands, served only to choose the first of those k-points.", "The bands have a gap of 3.79 eV, against a gap of 2.69 eV in r²SCAN with spin–orbit coupling. HSE06 places f bands only roughly, so these results would be unreliable if the narrow f bands of La lay near a band edge, which this calculation doesn't tell.", "Within 0.3 eV of their top, the valence bands have maxima at H (2 valleys, shared by 2 bands), at Γ (one valley, 0.19 eV lower) and at K (2 valleys, 0.26 eV lower). Valleys with a barrier of under 15 meV between them count as one. Where two bands cross, the interpolation can make the crossing look like a valley.", "The sums count the calculated bands' states within 1.2 eV of the band edges, with BoltzTraP2's limit on the Fermi function's argument (fd._FD_XMAX) set to 60. For the second set, our script finds the mean squared velocity at each energy in bins of 0.005 meV, on up to eight randomly shifted k-meshes.", "BoltzTraP2 interpolated the bands from 234 k-points that symmetry leaves distinct, and misses further points near the edges by about 1 meV. The crystal's lattice planes lie up to 11.3 Å apart, so each k-point near a band edge was put on a line of 16 across the zone, at right angles to those planes. As a check, the sums were repeated with lines of half as many, and with a Fourier series that is smoother from one line to the next, each time with other random shifts. That changes the given tables of Seebeck coefficients and conductivities by 5% or less, with a coefficient's size taken as at least 86 μV/K and at most 500. Any that it changes by over 5%, or doesn't give, is null, as is an axis's coefficient wherever its conductivity is. So is any mass or power factor that rests on one, or itself changes by over 10%, or whose best doping isn't settled.", "The highest power factor is sought among the dopings of 10¹⁷ to 10²¹ per cm³ that give the coefficient the carriers' own sign, and leave the Fermi level within 0.5 eV of the gap. At 300, 600 and 900 K it is still rising at one of those limits."]}, "run_times": {"this_property": ["r²SCAN+SOC single point with band energies, 2 runs (8 atoms, 72 k-points): 9 s (bands at 42 k-points) and 23 s (bands at 139 k-points) on 16 vCPUs (AMD EPYC).", "r²SCAN+SOC single point with band energies, 3 runs (8 atoms, 72 k-points): from 14 s (bands at 10 k-points) to 17 s (bands at 16 k-points) on 4 vCPUs (AMD EPYC), summing to 46 s.", "Gaussian-process model of a hybrid's correction to the bands, 5 runs: 1 to 2 s each on 4 vCPUs (AMD EPYC), summing to 8 s.", "HSE06+SOC single point with band energies, 4 runs (8 atoms, 50 k-points, light settings): from 70 s to 88 s (both of those: bands at 12 k-points) on 16 vCPUs (AMD EPYC), summing to 5.1 min.", "HSE06+SOC single point with band energies, 3 runs (8 atoms, 50 k-points, light settings): from 5.7 min to 17 min (both of those: bands at 77 k-points) on 16 vCPUs (Intel Xeon), summing to 30 min.", "BoltzTraP2, band interpolation and Boltzmann transport, 3 runs (8 atoms, 8 bands): from 25 s to 29 s (both of those: 234 irreducible k-points) on 4 vCPUs (AMD EPYC), summing to 80 s.", "BoltzTraP2, band interpolation and search for valleys (8 atoms, 8 bands, 106 irreducible k-points): 4 s on 4 vCPUs (AMD EPYC).", "Together these used 9.7 vCPU-hours."]}}